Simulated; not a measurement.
{"formula": "CrVO2Br2", "space_group": "Pmm2", "property": "relaxed structure and formation energy", "method": {"name": "r²SCAN+U+rVV10 (U = 1 eV on Cr and 1 eV on V)", "program": "dft", "known_error": "On oxides and halides with a U in our tests, it missed measured formation enthalpies by 0.03 eV per atom and volumes by 2% on average. Its competing phases and elements may have used any of our builds. Put on one zero, their energies agreed within 0.13 meV per atom in nine of ten, but about one magnetic run in fifty ended in another state."}, "notes": ["A learned potential took the relaxation's first steps, and DFT finished it. No distortion of lower symmetry was looked for, except any that an order of spins or orbitals brings, so the crystal may be unstable against one.", "The hull is built from a list of measured and predicted phases of these elements, in the same method. Most of those were relaxed by a learned potential and then loosely by DFT, which in a few left the potential's cell as it was.", "The energies of the metals with a U, and of O₂, F₂ and Cl₂, each have a shift that is fitted to measured formation enthalpies.", "A label such as O1 counts that element's sites, in the structure's order.", "Our list of phases has no other structure of this formula, so none was compared.", "In our tests on oxides, the gap in r²SCAN with a U missed measured ones by 0.5 eV on average, and was about as often too wide as too narrow.", "r²SCAN+U+rVV10 can choose the wrong magnetic order, or give one to a crystal that really has none."], "caution": "Some of these results are doubtful; see the notes after them.", "structure": {"cell": {"a": 3.352, "b": 3.821, "c": 8.313}, "sites": [["Cr", "1a", 0, 0, 0], ["V", "1d", 0.5, 0.5, 0.2063], ["O", "1b", 0, 0.5, 0.0561], ["O", "1c", 0.5, 0, 0.1445], ["Br", "1b", 0, 0.5, 0.4321], ["Br", "1c", 0.5, 0, 0.7804]], "relaxed_in": "r²SCAN+U+rVV10 (U = 1 eV on Cr and 1 eV on V)", "before_relaxation": {"source": "a calculated one from the Open Quantum Materials Database", "space_group": "Pmm2", "cell": {"a": 3.381, "b": 3.897, "c": 8.609}, "sites": [["Cr", "1a", 0, 0, 0], ["V", "1d", 0.5, 0.5, 0.2021], ["O", "1b", 0, 0.5, 0.0541], ["O", "1c", 0.5, 0, 0.1428], ["Br", "1b", 0, 0.5, 0.4229], ["Br", "1c", 0.5, 0, 0.7852]]}}, "values": {"formation_energy_eV_per_atom": -1.784, "energy_above_hull_meV_per_atom": 43, "band_gap_eV": 0.94, "gap_is_direct": false, "least_direct_gap_eV": 1.0, "density_g_per_cm3": 4.6, "volume_Å3_per_atom": 17.74, "magnetic_order": "ferromagnetic", "kind_of_order_is_decided_in_this_method": false, "net_moment_μB_per_formula_unit": 5.0, "dimensions_of_bonding": 2, "is_polar": true, "nearest_neighbours_Å": {"Cr–O": 1.97, "V–O": 1.98, "Cr–Br": 2.48, "V–Br": 2.52}, "neighbours": {"Cr": "4 O (2 at 1.97 and 2 at 2.06 Å) and 2 Br at 2.48 Å [CrO₄Br₂ octahedron, angles 82 to 109°]", "V": "4 O (2 at 1.98 and 2 at 2.09 Å) and 2 Br at 2.52 Å [VO₄Br₂ octahedron, angles 81 to 107°]", "O1": "2 Cr at 1.97 Å and 2 V at 2.09 Å", "O2": "2 V at 1.98 Å and 2 Cr at 2.06 Å", "Br1": "2 V at 2.52 Å (84° apart)", "Br2": "2 Cr at 2.48 Å (85° apart)"}, "shortest_distances_of_other_pairs_Å": {"Cr–V": 3.07, "Cr–Cr": 3.35, "V–V": 3.35}, "lowest_mixture_of_other_formulas": [{"formula": "CrBr3", "space_group": "R-3", "share_of_atoms": 0.444, "formation_energy_eV_per_atom": -0.996, "structure_is_from": "the Materials Project"}, {"formula": "V2O3", "space_group": "C2/c", "share_of_atoms": 0.417, "formation_energy_eV_per_atom": -2.526, "structure_is_from": "the Materials Project"}, {"formula": "Cr2O3", "space_group": "R-3c", "share_of_atoms": 0.139, "formation_energy_eV_per_atom": -2.386, "structure_is_from": "the Materials Project"}], "energy_above_that_mixture_meV_per_atom": 43}, "notes_on_the_results": {"notes": ["Through its 4 O and 2 Br, Cr shares edges with 2 Cr and 4 V, and corners with 2 Cr (Cr–O–Cr 153°). Through its 4 O and 2 Br, V shares edges with 4 Cr and 2 V, and corners with 2 V (V–O–V 150°).", "The strongest bonds, judged by their lengths, form layers, and the shortest contact between those is Br–Br at 3.85 Å.", "The formation energy is relative to Cr's fitted energy, V's fitted energy, O₂'s fitted energy and solid Br₂.", "The magnetic order is undecided, since the lowest states are too close to rank with confidence.", "Occupations of the d shells' natural orbitals, out of 1 for each spin, with U = 1 eV on Cr and 1 eV on V: Cr, majority 0.99, 0.98 × 2, 0.37, 0.33 and minority 0.24, 0.23, 0.10, 0.09, 0.08; V, majority 0.99 × 2, 0.27, 0.25, 0.15 and minority 0.22, 0.21, 0.10, 0.07 × 2.", "The electrons with a U may settle in several states, and this is the lowest that a search found in this cell.", "The band gap is indirect, from the zone-boundary point k = (0.5, 0.5, 0) to the zone-boundary point k = (0.5, 0.5, 0.5). Both edges of the gap belong to the majority spin. The least direct gap within one spin lies at the zone-boundary point k = (0.5, 0.5, 0). Here k is in the reciprocal axes of the conventional cell."]}, "run_times": {"relaxation_and_ground_state": ["The learned potential PET-OMat, first guess at the structure, which DFT may not use (6 atoms): 8 s on 4 vCPUs (Intel Xeon).", "r²SCAN+U+rVV10 single point, 17 runs: from 5 s (6 atoms, 80 k-points, light settings) to 28 s (24 atoms, 24 k-points, spin-polarised, light settings) on 4 vCPUs, summing to 3.0 min.", "r²SCAN+U+rVV10 single point (24 atoms, 24 k-points, spin-polarised, light settings): 6 s on 16 vCPUs (AMD EPYC).", "r²SCAN+U+rVV10 search for the lowest filling of the orbitals, 2 runs (6 atoms, 30 k-points, spin-polarised, light settings): 7 to 43 s each on 4 vCPUs.", "r²SCAN+U+rVV10 relaxation, 2 runs (6 atoms, 80 k-points, spin-polarised): 7 s (2 steps) and 14 s (8 steps) on 4 vCPUs (AMD EPYC).", "r²SCAN+U+rVV10 relaxation, 5 runs (spin-polarised): from 6 s (6 atoms, 336 k-points, 2 steps) to 74 s (24 atoms, 112 k-points, 2 steps) on 16 vCPUs, summing to 2.4 min.", "r²SCAN+U+rVV10 single point with band energies (6 atoms, 448 k-points, bands at 227 k-points, spin-polarised): 18 s on 16 vCPUs (Intel Xeon).", "r²SCAN+U+rVV10 single point with band energies, 2 runs (6 atoms, 448 k-points, spin-polarised): 17 s (bands at 25 k-points) and 19 s (bands at 10 k-points) on 4 vCPUs (AMD EPYC).", "Together these used 65 vCPU-minutes."]}}